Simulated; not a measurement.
{"formula": "Ta5Si3", "space_group": "I4/mcm", "property": "electron–phonon coupling and superconductivity", "method": {"name": "Harmonic phonons and their coupling to the electrons by linear response in r²SCAN, without spin–orbit coupling, and then the isotropic Eliashberg equations, with an assumed μ* of 0.13, the conventional value (arXiv:cond-mat/9604124), which we take at the phonons' root mean square energy", "program": "dft", "known_error": "In our tests on 39 superconductors it gave 0.3 to 5.5 times the measured transition temperature, and typically 1.3 times, on 20 its λ was typically 1.5 times the value inferred from experiment, and a few metals that hardly superconduct, or don't, got transitions of up to 12 K."}, "notes": ["The mesh of phonons stands for a supercell 12 Å wide. The electrons' smearing of 0.4 eV, with which the phonons were calculated, can hide a weak charge-density wave. For the sums over the Fermi surface, the phonons and their coupling were interpolated onto a much denser mesh.", "Spin–orbit coupling is left out, which may matter with Ta.", "A transition temperature of zero means that none was found down to 0.1 K."], "caution": "Some of these results are doubtful; see the notes after them.", "values": {"electron_phonon_coupling_lambda": 0.33, "lambda_by_the_element_that_moves": {"Ta": 0.28, "Si": 0.05}, "three_lowest_branches_share_of_lambda_percent": 7, "most_strongly_coupled_share_of_the_zone_that_gives_half_of_lambda_percent": 47, "superconducting_temperature_K": 0.0, "superconducting_temperature_at_other_mu_star_K": {"0.10": 0.21, "0.16": 0}, "superconducting_temperature_anisotropic_K": 0.0, "sommerfeld_coefficient_with_phonon_enhancement_mJ_per_K2_per_mol_of_formula_units": 8.1, "states_of_both_spins_at_fermi_level_per_eV_per_atom": 0.32, "plasma_energy_eV": 4.0, "root_mean_square_fermi_speed_1e6_m_per_s": 0.55, "coupling_weighted_logarithmic_mean_phonon_energy_meV": 19, "coupling_weighted_root_mean_square_phonon_energy_meV": 23, "lambda_times_mean_square_phonon_energy_meV2": 180, "phonon_energy_below_which_half_of_lambda_lies_meV": 17, "highest_phonon_energy_meV": 61}, "structure": {"cell": {"a": 6.528, "c": 11.855}, "sites": [["Ta", "4c", 0, 0, 0], ["Ta", "16l", 0.1651, 0.6651, 0.1499], ["Si", "4a", 0, 0, 0.25], ["Si", "8h", 0.3704, 0.8704, 0]], "relaxed_in": "r²SCAN", "starting_structure": "a measured one from the Crystallography Open Database"}, "ground_state": {"method": "r²SCAN", "program": "dft", "energy_above_hull_meV_per_atom": 0, "magnetic_order": "none"}, "notes_on_the_results": {"notes": ["With an eighth of the points on the mesh for the Fermi surface, λ comes out 1% lower. The full mesh's density of states is within 3% of the converged one. The phonons' own mesh wasn't refined. The phonons were calculated directly at none of the wavevectors that would double the primitive cell, so an instability there could be missed.", "The remaining notes are on the crystal's structure and ground state.", "Learned potentials relaxed some other structures of this formula and put them higher, and DFT didn't calculate them, so one may still be lower."]}, "run_times": {"this_property": ["r²SCAN single point (16 atoms, 36 k-points): 7 s on 4 vCPUs (AMD EPYC).", "r²SCAN single point (16 atoms, 432 k-points): 8 s on 16 vCPUs (AMD EPYC).", "r²SCAN relaxation (16 atoms, 144 k-points, 4 steps): 8 s on 16 vCPUs (AMD EPYC).", "r²SCAN DFPT electron–phonon coupling with its ground state, Boltzmann resistivity and Eliashberg equations (16 atoms, 243 k-points, 9-point q-mesh, 4,608-point fine k- and q-mesh): 6.2 h on 60 vCPUs (Intel Xeon).", "Together these used 374 vCPU-hours."]}}